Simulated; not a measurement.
{"formula": "Ti8Sn2C3N3", "space_group": "P-3m1", "property": "optical response and colour of a metal", "method": {"name": "r²SCAN", "program": "dft", "known_error": "In our tests on 21 metals, its reflectance near 633 nm missed the measured one by 4 percentage points in the median, but by 19 to 28 in copper, TiN and AuAl₂, and in an earlier test by 38 in VN."}, "notes": ["The spectrum is that of independent particles, without local fields or spin–orbit coupling. The free electrons' damping isn't calculated, but taken as 0.1 eV. The transitions between bands are smeared by 0.1 eV, and their lifetimes, which would smooth peaks and dips, are left out.", "A reflectance is a flat surface's at normal incidence, and the colour is that of its mirror reflection in daylight. They and ε are means over polarisations. The film is free-standing and has that mean ε, and the sunlight is AM1.5G. The sphere is far smaller than the wavelength, and a value for a range is a mean over photon energy. The dip is the lowest clear local minimum from 390 to 750 nm, and its place is only rough.", "The lowest plasmon is taken as the first energy at which ε₁ rises through zero with an ε₂ under 2, or under 5 if that zero is sharp. The strongest peak of energy loss can lie far higher. Over 8 eV ε₁ often grazes zero, so the plasmon can be many eV wide, and another zero could have counted. Its energy hasn't been tested against measurement."], "structure": {"cell": {"a": 3.082, "c": 23.589}, "sites": [["Ti", "2c", 0, 0, 0.1526], ["Ti", "2c", 0, 0, 0.3507], ["Ti", "2d", "1/3", "2/3", 0.0508], ["Ti", "2d", "1/3", "2/3", 0.4476], ["Sn", "2d", "1/3", "2/3", 0.2518], ["C", "1a", 0, 0, 0], ["C", "2d", "1/3", "2/3", 0.8925], ["N", "1b", 0, 0, 0.5], ["N", "2d", "1/3", "2/3", 0.6023]], "relaxed_in": "r²SCAN", "starting_structure": "a calculated one from the Open Quantum Materials Database"}, "values": {"unscreened_plasma_energy_of_free_electrons_eV": 3.05, "least_unscreened_plasma_energy_over_polarisations_eV": 2.02, "polarisation_of_plasmon_and_onset": "across c", "lowest_plasmon_eV": 14.18, "interband_onset_eV": null, "reflectance_percent": {"450 nm": 49, "550 nm": 53, "633 nm": 62, "650 nm": 60}, "permittivity_at_633_nm": {"ε1": -4.7, "ε2": 27}, "dip_in_reflectance": {"wavelength_nm": 720, "reflectance_percent": 58}, "interband_ε2": {"0.5 eV": 64, "0.75 eV": 47, "1 eV": 41, "1.25 eV": 32, "1.5 eV": 30, "2 eV": 25, "3 eV": 12, "5 eV": 10}, "plasmonic_quality_−ε1/ε2_at_633_nm": 0.17, "colour_CIELAB": {"L*": 79, "a*": 4, "b*": 7, "C*": 8}, "sunlight_absorbed_by_an_opaque_piece_percent": 42, "daylight_through_a_10_nm_film_percent": 25, "width_of_hyperbolic_range_eV": 0.0, "absorption_of_a_small_sphere_in_water_um2_per_um3": {"400 to 700 nm": 16, "700 to 1350 nm": 4.4}, "mean_interband_ε2_from_800_to_2500_nm": 40}, "ground_state": {"method": "r²SCAN", "program": "dft", "energy_above_hull_meV_per_atom": 39, "magnetic_order": "none"}, "notes_on_the_results": {"notes": ["The free electrons' plasma energy is 3.05 eV (3.4 across c and 2.0 along c). The plasmon is given for light polarised across c, where the crystal conducts best. That polarisation's ε₁ first rises through zero at 0.60 eV, but with an ε₂ of 53 that is too damped to count as a plasmon. The lowest zero that is sharp, or has little loss, is the plasmon at 14.18 eV.", "For light polarised across c, the ε₂ of the transitions between bands is already over 1 at 0.3 eV, the lowest energy that is looked at, so no onset is given. A clear window, in which it stays under 1 just above the plasmon, is looked for only where the plasmon lies under 5 eV.", "The absorption of a small sphere of it in water has no strong, clear peak between 0.5 and 5 eV, but rises to 49 μm² per μm³ by 5 eV. The sphere's plasmon needs ε₁ near −3.5 and a small ε₂.", "From 3.81 eV to 5.00 eV, ε₁ is negative for one polarisation and positive for another, and that is the widest of several such stretches. But to count as hyperbolic it has to be larger in size than ε₂ in both, and no such range is 0.05 eV wide. Within that stretch it comes nearest at 4.44 eV, where ε is −1.6 + 10i across c and 4.4 + 12i along c."]}, "run_times": {"this_property": ["r²SCAN single point with independent-particle optics (16 atoms, 392 k-points, 180 bands, k·p interpolation between the k-points): 2.7 min on 4 vCPUs (AMD EPYC)."]}}